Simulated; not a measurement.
{"defect": "a dangling bond on In, backed by two P and one O", "passivant": "Cl", "place": "0.3 Å into the InP from interface 2, the lower cation-terminated (001) face of InP under Al₂O₃", "stack": "Al₂O₃ on In-terminated InP(001)", "series": ["one dangling bond's passivants (at H122, a dangling bond on In, backed by two P and one O) in a stack of Al₂O₃ on In-terminated InP(001), by the passivant", "Cl on the dangling bonds in a stack of Al₂O₃ on In-terminated InP(001)"], "model": "The clean cell has 262 atoms and is 11.8 × 11.8 Å in the plane. It repeats 19 Å of InP and 13 Å of amorphous Al₂O₃, with no vacuum. The cell is a periodic stack of 19 Å of InP(001), at its own r²SCAN lattice in the plane, and 13 Å of amorphous Al₂O₃, of about 3.2 g/cm³. The channel's two faces have 34 In–O and 2 In–H bonds. The film has just enough oxygen to close every shell. The learned potentials NEP89 and PET-MAD melted the film and cooled it over about 140 ps, with restraints that kept the faces' chosen bonds, the layers and a small dipole, and kept it from crystallising. It was chosen from several such quenches for a clean gap and a weak field in the channel, in r²SCAN, as Al₂O₃ on cation-terminated In₀.₅Ga₀.₅As(001), whose elements were then changed. r²SCAN made and undid 12 defects in it, to let it settle, and relaxed its atoms and its period. A real interface has many local structures, and this is only one model. The disorder of so small a cell leaves a built-in field of about 0.5 V/nm in the film, in HSE06, which shifts its levels with depth.", "method": "Plane-wave PAW DFT in our DFT code, with waves that fade out about a cutoff of 510 eV and end at 561, the one k-point (¼, ¼, ¼) and 0.01 eV of Gaussian smearing. The meta-GGA r²SCAN and the screened hybrid HSE06 each relaxed all the atoms, at a fixed lattice. The learned potential PET-MAD, which knows no charge, relaxed 9 starts of the bare defect and 42 with the passivant, and proposed their forms. Rough neutral single points, and then the relaxed states' orbitals, suggested which charges could be stable with the Fermi level between about -1.3 and 2.9 eV on HSE06's scale below. No charge past ±4 was tried, nor past ±2 in a cell that differs from the clean one only by an O atom or an added H. r²SCAN relaxed the likeliest forms, and any that were built by rule, with the charge +1 or 0 when bare and +2, +1 or 0 with the passivant. In each charge that the passivated one held, it also relaxed any new form among the lowest two that another learned potential found from those forms and 32 or more distortions. For the passivated defect that search had two rounds, whose starts and forms are counted together, repeats included. The second had more and other distortions, and handed up to twice as many forms to r²SCAN. HSE06 relaxed the lowest of them, and further starts. Each charge's lowest state was then solved again with a free spin and a search for lower electronic states. A charge counts only if it stays at the defect, and its periodic images are removed by this study's own solution of Komsa and Pasquarello's model for layered dielectrics. The single points are only of the charges that HSE06 holds. So small a cell can't show a shallow level. A layer's band edges are calculated apart, in the same functional on a k-mesh, and lined up by the potential at its inner atoms. They are the bulk material's, and lack a thin layer's confinement, though a monolayer's are those of the lone sheet. A crystal's have r²SCAN's shift from spin–orbit coupling, which nothing else has, and a glass's lie in the tails of its bands. No energy has vibrations or temperature.", "known_errors": "Against 10 measured activation energies of H₂'s reaction with dangling bonds and of the H's loss, with zero-point terms, HSE06 was 0.35 eV off on average (16% of their size). That missed our marks, but beat predicting no change between like cases. The others' mean misses were: HISS 0.36 eV (17%), r²SCAN 0.39 eV (18%). At the Si and Ge of a channel, its barriers counted from H₂ in the gas were on average 0.33 eV too low (21%), and its energies to free an H atom 0.48 eV too high (18%). Some of the measured barriers count from H₂ dissolved in the oxide, which could move that first error by 0.1 eV (6%) either way. Those are all in Si, SiGe, SiC or SiO₂, and no other material's, passivant's or step's energy was checked. r²SCAN's anharmonic X–H stretches were on average 2.6% from 12 measured ones, some of them on free surfaces. That failed our check, as it did no better between like cases than predicting no change. Against 10 measured levels of dangling bonds at Si and SiC under SiO₂, HSE06 was 0.58 eV off on average (28% of the gap). That failed our check, as it did no better between like cases than predicting no change. On Si its +1/0 levels were on average 0.31 eV too low (28%), and its 0/−1 levels 0.13 eV too high (12%). On SiC those of a C adatom over a second-layer C, which may not be the measured centre, were 2.01 eV too high (62%). Against 46 measured levels of main-group defects in bulk crystals, placed in the middle of such stacks' channels, HSE06 gave a value for 43, and was 0.13 eV off on average (7% of the gap). That missed our marks, but beat predicting no change between like cases. Against 24 measured levels of transition metals placed likewise, HSE06 was 0.18 eV off on average (13% of the gap). That passed our check. Against 9 measured levels in insulators, which are less surely assigned, HSE06 gave a value for 7, and was 0.54 eV off on average (8% of the insulator's calculated gap), mostly too low. That missed our marks, but beat predicting no change between like cases. Against 36 measured valence offsets at insulators, HSE06 was 0.73 eV off on average (36% of their size), mostly too low. That missed our marks, but beat predicting no change between like cases. HSE06's isotropic hyperfine couplings were a median of 22% from 9 measured ones. That missed our marks, but beat predicting no change between like cases. This stack's HSE06 barrier for electrons from the valence edge of InP into amorphous Al₂O₃, as a mean over its interfaces, is 0.16 eV (4%) over the median of 2 laboratories' measurements, which span 0.6 eV. A 4×4 k-mesh moved r²SCAN's formation energies of seven defects by up to 0.03 eV (about 1%) in a stack on Si that is 12 Å wide, and a Si vacancy's by 0.18 eV (about 5%) in one of 11 Å. The search for forms had one round unless the method says two, and it can miss a lower one, above all in a glass. After one round, a harder search put some charge over 0.1 eV lower in r²SCAN in 18 of 70 random defects, by 0.55 eV on average (19% of those formation energies) and up to 1.3. After two, a third round did so in 8 of 50 others, by 0.47 eV on average (23% of those formation energies) and up to 1.0. A state with fewer than two unpaired electrons had our DFT code's light search for lower electronic states, and its standard one lowered none of 180 such states. In 139 defects, VASP's r²SCAN levels on the same structures differed by 0.02 eV on average (0.8% of the first layer's HSE06 gap). In 73 cases drawn at random, a wider search from another seed found a passivated form over 0.1 eV lower in r²SCAN for 21, by up to 3.44 eV (74% of its binding energy). In 69 cases, VASP's r²SCAN binding energy on the same structures differed by 0.03 eV on average (0.5%).", "notes": ["The stack was built round an H atom at this site, so a larger passivant may have less room than one that was there as the insulator grew.", "In each charge the search preferred forms in which the passivant stays as a cap on that atom. One with other bonds can be lower.", "In HSE06 the passivant isn't only a cap, as it also bonds to other atoms: in charge 0, In5. Such a charge's energies aren't those of one bond.", "Where a charge has rebonded, that goes into its binding and reaction energies too.", "Bare: In HSE06's charge +1 every held start rebonded, so that the defect left the site at which it was made, or spread into the glass. A level to a charge that stayed includes that rearrangement, which needn't be undone when the carrier returns.", "Bare: At a level outside the gap of InP, one of the two charges would in time give its carrier to those bands. It stays at the defect here, since this thin cell's gap is wider or its own atoms hold it.", "With the passivant: Other charges were tried only in r²SCAN, which gave none that HSE06 took up. This cell can't show a shallow level."], "conventions": "Edges, levels and orbitals count from each functional's own valence edge of InP, where that layer comes nearest to the bare defect. A built-in field makes that edge vary with depth, which moves any energy that changes the charge. A binding energy is what it takes to remove the passivant, and a reaction energy is negative where passivation gives energy off. An energy at an edge or at mid-gap has the Fermi level there in InP, and each defect in its lowest held charge. Atoms keep their numbers in the clean stack, added ones follow those, and z runs across the layers. Each near atom is at its periodic image nearest the defect, so a bond may cross the cell's edge. An IAO charge is an atom's charge in our DFT code's intrinsic atomic orbitals.", "band_edges_eV": {"HSE06": {"InP": {"valence": 0.0, "conduction": 1.32}, "amorphous Al₂O₃": {"valence": -1.31, "conduction": 4.13}}, "HISS": {"InP": {"valence": 0.0, "conduction": 1.7}, "amorphous Al₂O₃": {"valence": -1.76, "conduction": 4.75}}, "TASK": {"InP": {"valence": 0.0, "conduction": 1.78}, "amorphous Al₂O₃": {"valence": -0.84, "conduction": 5.28}}, "r²SCAN": {"InP": {"valence": 0.0, "conduction": 1.0}, "amorphous Al₂O₃": {"valence": -0.76, "conduction": 3.61}}, "G₀W₀ from HSE06, in the bulk crystal, on HSE06's scale, with no like correction to the defect's levels": {"known_error": "G₀W₀'s edges aren't shown to be better than the hybrids'. It has no vertex terms or vibrations, its gap of Si is 1.41 eV, or 26% over the 1.12 measured at room temperature, and a start from r²SCAN made seven crystals' gaps 6 to 15% narrower.", "InP": {"valence": -0.57, "conduction": 0.9}}}, "binding_energy_eV": {"against a free Cl atom": {"with both in charge 0": {"HSE06": 3.67, "HISS": 3.81}, "at the valence edge": {"HSE06": 2.03, "HISS": 1.9, "r²SCAN": 2.63}, "at mid-gap": {"HSE06": 2.69, "HISS": 2.75, "r²SCAN": 3.13}, "at the conduction edge": {"HSE06": 3.35, "HISS": 3.6, "r²SCAN": 3.63}}}, "reaction_energy_at_mid-gap_eV": {"exchanging atoms with Cl₂ molecules": {"HSE06": -1.38, "HISS": -1.54, "r²SCAN": -1.83}, "from HCl, giving off 1/2 H₂": {"HSE06": -0.4, "HISS": -0.53, "r²SCAN": -0.86}}, "effect on the gap of InP": {"bare, it has the charge +1 across the gap, as a fixed charge or an ionised donor; with the passivant, it is neutral across the gap": ["HSE06", "HISS", "r²SCAN"]}, "lowest_held_charges_as_the_Fermi_level_rises_through_that_gap": {"bare": {"HSE06": ["+1"], "HISS": ["+1"], "TASK": ["+1", "0", "−1"], "r²SCAN": ["+1"]}, "passivated": {"HSE06": ["0"], "HISS": ["0"], "r²SCAN": ["0"]}}, "charge_transition_levels_eV": {"bare": {"+1/0, which are never the lowest together in HSE06": {"HSE06": 1.64, "HISS": 1.91, "TASK": 1.36}, "+1/−1": {"HSE06": 1.6, "HISS": 1.91, "TASK": 1.46}, "0/−1, which are never the lowest together in HSE06": {"HSE06": 1.57, "HISS": 1.92, "TASK": 1.55}}, "passivated": "No deep level was found."}, "agreement_of_the_functionals": {"spread_of_the_binding_energy_at_mid-gap": "0.44 eV, or 16% of HSE06's binding energy", "all_give_the_reaction_with_the_elements_one_sign": true, "all_give_one_effect_on_the_gap": true}, "bare_at_mid-gap_in_HSE06": [{"charge": "+1", "net_spin_moment_mu_B": 0, "atoms": [{"atom": "In2", "bonds_angstrom": {"O118": 2.091, "O121": 2.255, "P9": 2.524, "P10": 2.599}, "bond_angles_degrees": [75.9, 86.0, 103.3, 113.9, 120.5, 147.3], "iao_charge": 0.81, "iao_charge_in_the_clean_stack": 0.62}, {"atom": "In1", "bonds_angstrom": {"O119": 2.056, "O251": 2.12, "P16": 2.565, "P9": 2.567}, "bond_angles_degrees": [82.1, 99.3, 105.7, 109.1, 111.8, 143.7], "iao_charge": 0.88, "iao_charge_in_the_clean_stack": 0.93}, {"atom": "O121", "bonds_angstrom": {"Al258": 1.804, "Al197": 1.807, "In2": 2.255}, "bond_angles_degrees": [89.7, 120.2, 126.7], "iao_charge": -0.87, "iao_charge_in_the_clean_stack": -0.89}], "new_bonds_angstrom": {"In2–O121": 2.26}, "broken_bonds_angstrom": {"In1–O121": 3.06}, "largest_move_of_a_host_atom_angstrom": {"within 5 Å": 0.46, "beyond": 0.31}, "included_correction_for_periodic_images_eV": 0.05}], "passivated_in_HSE06": [{"charge": "0", "net_spin_moment_mu_B": 0, "atoms": [{"atom": "Cl263", "bonds_angstrom": {"In2": 2.514, "In5": 2.646}, "bond_angles_degrees": [138.9], "iao_charge": -0.27}, {"atom": "In2", "bonds_angstrom": {"O118": 2.081, "Cl263": 2.514, "P9": 2.517, "P10": 2.57}, "bond_angles_degrees": [82.6, 98.5, 98.6, 120.7, 127.0, 128.0], "iao_charge": 0.74, "iao_charge_in_the_clean_stack": 0.62}], "new_bonds_angstrom": {"In2–Cl263": 2.51, "In5–Cl263": 2.65}, "largest_move_of_a_host_atom_angstrom": {"within 5 Å": 0.43, "beyond": 0.07}, "included_correction_for_periodic_images_eV": 0.0, "near_atoms_angstrom": {"In2": [-0.95, 0.68, 0.47], "Cl263": [0.95, -0.68, -0.47], "P10": [0.97, 2.04, 1.5], "O121": [-2.1, -1.17, -1.6], "P9": [-2.1, -1.13, 1.78], "O118": [-2.61, 1.42, -0.55], "Al258": [-0.81, -1.43, -2.85], "O249": [-0.81, 0.46, -3.39], "Al197": [-3.27, 0.17, -1.59], "O262": [0.99, -1.3, -3.27], "In5": [2.49, -2.71, 0.25], "Al142": [0.92, 0.31, -3.91], "O236": [-0.2, -3.22, -2.47], "O153": [2.26, 1.29, -3.14], "P13": [3.92, -1.06, 1.6], "O125": [2.56, -3.13, -1.79], "In20": [-0.5, 3.34, 3.17], "Al190": [1.5, -3.01, -3.28], "In17": [-3.6, 0.41, 3.14]}}], "charges_tried_and_not_held_with_the_passivant": {"r²SCAN": {"+2": "a hole lay in the stack's own filled states, wholly or in part", "+1": "a hole lay in the stack's own filled states, wholly or in part"}}, "run_times": ["r²SCAN relaxation in our DFT code, 4 runs (261 to 262 atoms): 101 to 532 s each on 16 vCPUs (AMD EPYC, Intel Xeon).", "search of the defect's forms with the learned potential PET-MAD, 3 runs (261 to 262 atoms): 156 to 265 s each on 16 vCPUs (AMD EPYC, Intel Xeon).", "r²SCAN single point with a search for lower states in our DFT code, 2 runs (261 to 262 atoms): 168 to 282 s each on 16 vCPUs (AMD EPYC, Intel Xeon 6975P-C).", "r²SCAN rough single points on the proposed forms in our DFT code, 2 runs (261 to 262 atoms): 28 to 177 s each on 16 vCPUs (AMD EPYC, Intel Xeon 6975P-C).", "HSE06 relaxation in our DFT code, 3 runs (261 to 262 atoms): 233 to 977 s each on 32 vCPUs (AMD EPYC, AMD EPYC 9755, Intel Xeon).", "HSE06 single point with a search for lower states in our DFT code (262 atoms): 54 s on one H200.", "HSE06 relaxation in our DFT code, 2 runs (261 to 262 atoms): 20 to 44 s each on one H100.", "HSE06 single point with a search for lower states in our DFT code, 4 runs (261 to 262 atoms): 46 to 58 s each on one H100.", "HISS single point with a search for lower states in our DFT code, 4 runs (261 to 262 atoms): 61 to 67 s each on one H100.", "HISS single point with a search for lower states in our DFT code (262 atoms): 61 s on one H200.", "TASK single point with a search for lower states in our DFT code, 3 runs (261 atoms): 14 to 18 s each on one H100.", "TASK single point with a search for lower states in our DFT code (262 atoms): 163 s on 16 vCPUs (AMD EPYC).", "r²SCAN relaxation in our DFT code, 6 runs (262 atoms): 12 to 22 s each on one H100.", "relaxations with a learned potential, and not DFT, 2 runs (262 atoms): 9 to 11 s each on one shared H100.", "r²SCAN single point with a search for lower states in our DFT code (262 atoms): 15 s on one H100."]}